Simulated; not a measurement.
{"formula": "Y2Si3O3N4", "space_group": "P-42_1m", "property": "vacancy", "of": {"defect": "N vacancy", "charge": 0}, "method": {"name": "r²SCAN supercell, relaxed in a fixed cell", "program": "dft", "known_error": "In 25 pure metals the vacancy's energy was 0.3 eV from the measured one on average and up to 1.1 eV off, and five vacancies other than O's in compounds with a gap were 0.2 to 1.1 eV too low; no alloy or metallic compound was checked, and of magnetic compounds only two oxides, whose O vacancies were 0.3 and 0.9 eV too high."}, "notes": ["It is in a supercell of 96 atoms that repeats every 10.7 Å.", "In the compound the chemical potential of N is at most its element's, and wherever it is lower, the vacancy costs less by as much.", "Only the neutral defect was calculated, though in a crystal with a gap a charged one may cost less.", "The remaining notes are on the crystal's structure and ground state.", "The gap in r²SCAN is typically 20 to 30% too narrow, by our tests."], "values": {"formation_energy_with_its_atom_put_in_its_element_eV": 4.93, "the_same_with_no_atom_moved_eV": 5.66, "element_as": "N₂ molecules", "change_of_net_moment_muB": 1.0}, "structure": {"cell": {"a": 7.591, "c": 4.903}, "sites": [["Y", "4e", 0.1702, 0.6702, 0.4965], ["Si", "2a", 0, 0, 0], ["Si", "4e", 0.3551, 0.8551, 0.0549], ["O", "2c", 0, 0.5, 0.8165], ["O", "4e", 0.3688, 0.8688, 0.7218], ["N", "8f", 0.0766, 0.1677, 0.7928]], "relaxed_in": "r²SCAN", "starting_structure": "a calculated one from the Materials Project"}, "ground_state": {"method": "r²SCAN", "program": "dft", "energy_above_hull_meV_per_atom": 26, "magnetic_order": "none"}, "notes_on_the_results": {"notes": ["Relaxing moves the nearest atoms: 2 Si by 0.08 Å inwards on average. The only distance that shortens by 0.4 Å or more, to under 3.6 Å, is N–O, from 3.95 to 3.49 Å.", "The crystal's gap in r²SCAN is 3.28 eV, and the vacancy leaves 1.0 electrons in it, about 2.4 eV above the valence band.", "A learned potential (PET-OMat) gave DFT its first guess, and found no other low minimum by pushing the atoms around this vacancy."]}, "run_times": {"this_property": ["The learned potential PET-OMat, relaxations of a supercell with a vacancy (95 atoms, 1 defect position): 1.8 min on 16 vCPUs (AMD EPYC).", "r²SCAN relaxation in a fixed cell, 3 runs (9 k-points): from 38 s (96 atoms, 5 steps) to 72 s (95 atoms, spin-polarised, 6 steps) on 16 vCPUs (AMD EPYC), summing to 2.6 min.", "r²SCAN single point, 4 runs (95 atoms, spin-polarised): from 38 s (9 k-points) to 59 s (16 k-points) on 16 vCPUs (AMD EPYC), summing to 3.1 min.", "r²SCAN single point, 2 runs (24 atoms): 10 s (36 k-points) and 14 s (64 k-points) on 4 vCPUs (AMD EPYC).", "Together these used 2.0 vCPU-hours.", "Its runs, timed or not, include those on the perfect crystal, but not any shared ones behind its element's energy."]}}